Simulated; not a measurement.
{"formula": "TaO(PO4)", "space_group": "Cc", "property": "relaxed structure and formation energy", "method": {"name": "r²SCAN", "program": "dft", "known_error": "On oxides and halides in our tests, it missed measured formation enthalpies by 0.07 eV per atom and volumes by 1% on average. Its competing phases and elements may have used any of our builds. Put on one zero, their energies agreed within 0.13 meV per atom in nine of ten, but about one magnetic run in fifty ended in another state."}, "notes": ["The values with spin–orbit coupling rest on a further run, with no atom moved. All the others leave it out.", "The hull is built from a list of measured and predicted phases of these elements, in the same method. Most of those were relaxed by a learned potential and then loosely by DFT, which in a few left the potential's cell as it was.", "In our tests the cohesive energies of 22 transition metals missed by 0.4 eV per atom on average, and a compound carries its elements' errors in proportion.", "A label such as O1 counts that element's sites, in the structure's order.", "The formation energy is relative to bcc Ta, black P (measured enthalpies usually start from red P or else from white P, which lies higher) and O₂ molecules.", "In a wide-gap oxide of Ti, V, Nb, Ta, Mo or W, the gap in r²SCAN is typically 0 to 15% below the measured edge of absorption, by our tests."], "structure": {"cell": {"a": 7.442, "b": 7.404, "c": 7.486, "beta": 120.39}, "sites": [["Ta", "4a", 0, 0.247, 0], ["P", "4a", 0.2432, 0.3734, 0.7435], ["O", "4a", 0.0731, 0.4941, 0.5761], ["O", "4a", 0.149, 0.2538, 0.8406], ["O", "4a", 0.2447, 0.1791, 0.2448], ["O", "4a", 0.337, 0.2547, 0.6453], ["O", "4a", 0.4144, 0.4925, 0.9125]], "relaxed_in": "r²SCAN", "before_relaxation": {"source": "a calculated one from the Open Quantum Materials Database", "space_group": "Cc", "cell": {"a": 7.479, "b": 6.931, "c": 7.401, "beta": 120.09}, "sites": [["Ta", "4a", 0, 0.2463, 0], ["P", "4a", 0.2423, 0.3502, 0.743], ["O", "4a", 0.0807, 0.4777, 0.5653], ["O", "4a", 0.137, 0.222, 0.8292], ["O", "4a", 0.246, 0.1728, 0.2451], ["O", "4a", 0.3473, 0.2242, 0.6549], ["O", "4a", 0.4048, 0.4754, 0.9231]]}}, "values": {"formation_energy_eV_per_atom": -2.792, "energy_above_hull_meV_per_atom": 20, "cohesive_energy_eV_per_atom": 6.44, "band_gap_eV": 4.21, "gap_is_direct": true, "least_direct_gap_eV": 4.21, "density_g_per_cm3": 5.45, "volume_Å3_per_atom": 12.71, "magnetic_order": "none", "formation_energy_with_spin_orbit_eV_per_atom": -2.789, "band_gap_with_spin_orbit_eV": 4.15, "least_direct_gap_with_spin_orbit_eV": 4.15, "dimensions_of_bonding": 3, "is_polar": true, "nearest_neighbours_Å": {"P–O": 1.52, "Ta–O": 1.88}, "neighbours": {"Ta": "6 O at 1.88 to 2.00 Å [TaO₆ octahedron, angles 87 to 93°]", "P": "4 O (2 at 1.52 and 2 at 1.54 Å)", "O1, O2, O4 and O5": "1 P at 1.52 to 1.54 Å and 1 Ta at 1.99 to 2.00 Å (P–O–Ta 142 to 146°)", "O3": "2 Ta at 1.88 and 1.97 Å (148° apart)"}, "shortest_distances_of_other_pairs_Å": {"Ta–Ta": 3.71}, "lowest_mixture_of_other_formulas": [{"formula": "Ta7(P2O7)8", "space_group": "R-3", "share_of_atoms": 0.659, "formation_energy_eV_per_atom": -2.485, "structure_is_from": "the Materials Project"}, {"formula": "Ta9O21(PO4)", "space_group": "I-4", "share_of_atoms": 0.329, "formation_energy_eV_per_atom": -3.044, "structure_is_from": "the Materials Project"}, {"formula": "O2", "space_group": "C2/m", "share_of_atoms": 0.013, "formation_energy_eV_per_atom": -0.028, "structure_is_from": "the Materials Project"}], "energy_above_that_mixture_meV_per_atom": -153}, "measured": ["Measured on TaPO5 (P21/c): volume 14.08 Å³/atom (diffraction)."], "notes_on_the_results": {"notes": ["DFT reaches this structure both by itself and after a learned potential has taken the relaxation's first steps. No distortion of lower symmetry was looked for, except any that an order of spins or orbitals brings, so the crystal may be unstable against one.", "Through its 6 O, Ta shares corners with 2 Ta (Ta–O–Ta 148°) and 4 P. Through its 4 O, P shares corners with 4 Ta.", "The crystal lies 20 meV per atom above another structure of this formula, one from the Materials Project in space group Pnma. That structure has a formation energy of −2.812 eV per atom and 14.6 Å³ per atom, and is listed with 28 atoms in its primitive cell. On its own mesh of k-points, that structure's gap is 3.6 eV in r²SCAN.", "No moments survive from a start with parallel spins.", "The band gap is direct, at the zone-boundary point k = (0.5, 0.5, −0.5). Here k is in the reciprocal axes of the conventional cell."]}, "run_times": {"relaxation_and_ground_state": ["The learned potential PET-MAD, first guess at the structure, which DFT may not use (14 atoms): 13 s on 4 vCPUs (AMD EPYC).", "r²SCAN single point, 3 runs (14 atoms): from 10 s (32 k-points) to 18 s (63 k-points, spin-polarised) on 4 vCPUs (AMD EPYC), summing to 45 s.", "r²SCAN relaxation, 2 runs (14 atoms): 11 s (54 k-points, 8 steps) and 12 s (243 k-points, 2 steps) on 16 vCPUs (AMD EPYC).", "r²SCAN relaxation, 2 runs (14 atoms): 11 s (32 k-points, 2 steps) and 13 s (36 k-points, 6 steps) on 4 vCPUs (AMD EPYC).", "r²SCAN single point with band energies (14 atoms, 54 k-points, bands at 109 k-points): 11 s on 16 vCPUs (AMD EPYC).", "r²SCAN single point with band energies (14 atoms, 54 k-points, bands at 34 k-points): 15 s on 4 vCPUs (AMD EPYC).", "r²SCAN+SOC single point with band energies (14 atoms, 32 k-points, bands at 10 k-points): 8 s on 16 vCPUs (AMD EPYC).", "Together these used 18 vCPU-minutes."]}}